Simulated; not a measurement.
{"formula": "Ba2RhPt3Ga4", "space_group": "P-4m2", "property": "electric field gradients and quadrupole couplings", "method": {"name": "r²SCAN", "program": "dft", "known_error": "These runs use's own PAW data, which differ from the ground state's."}, "notes": ["The gradients are for atoms at rest. Vzz is the tensor's principal value of largest size. A coupling is the size of eQVzz/h, for the isotope's tabulated quadrupole moment Q (Stone, IAEA, INDC(NDS)-0833, 2021). A site's number counts its element's sites in the structure's order.", "Spin–orbit coupling is left out, which can move the gradients at and beside Pt. In our tests it moved some heavy elements' by next to nothing, and Bi's in Bi₂Se₃ by over half."], "caution": "Some of these results are doubtful; see the notes after them.", "structure": {"cell": {"a": 4.415, "c": 10.612}, "sites": [["Ba", "2g", 0, 0.5, 0.246], ["Rh", "1a", 0, 0, 0], ["Pt", "1b", 0.5, 0.5, 0], ["Pt", "2g", 0, 0.5, 0.626], ["Ga", "1c", 0.5, 0.5, 0.5], ["Ga", "1d", 0, 0, 0.5], ["Ga", "2g", 0, 0.5, 0.8819]], "relaxed_in": "r²SCAN", "starting_structure": "a calculated one from the Alexandria database"}, "values": {"sites": {"Ba": {"Vzz_1e21_V_per_m2": -0.87, "asymmetry": 0.36, "isotope": "137Ba", "quadrupole_coupling_size_MHz": 4.97, "highest_NQR_line_MHz": 2.54}, "Rh": {"Vzz_1e21_V_per_m2": 2.69, "asymmetry": 0.0}, "Pt1": {"Vzz_1e21_V_per_m2": 22.8, "asymmetry": 0.0, "Vzz_axis": "along c"}, "Pt2": {"Vzz_1e21_V_per_m2": -14.8, "asymmetry": 0.01, "Vzz_axis": "along c (towards a neighbouring Ga)"}, "Ga1": {"Vzz_1e21_V_per_m2": -0.96, "asymmetry": 0.0, "isotope": "69Ga", "quadrupole_coupling_size_MHz": 3.96, "highest_NQR_line_MHz": 1.98}, "Ga2": {"Vzz_1e21_V_per_m2": -1.03, "asymmetry": 0.0, "isotope": "69Ga", "quadrupole_coupling_size_MHz": 4.24, "highest_NQR_line_MHz": 2.12}, "Ga3": {"Vzz_1e21_V_per_m2": -3.2, "asymmetry": 0.23, "isotope": "69Ga", "quadrupole_coupling_size_MHz": 13.2, "highest_NQR_line_MHz": 6.67}}}, "ground_state": {"method": "r²SCAN", "program": "dft", "energy_above_hull_meV_per_atom": 40, "magnetic_order": "none"}, "notes_on_the_results": {"notes": ["By Löwdin's projections in the DFT code, Pt1's d orbitals hold 9.01 electrons, and dxy + dx²−y² − (dxz + dyz)/2 − dz² is −0.13, with z along the axis of Vzz; Pt2's d orbitals hold 9.04 electrons, and dxy + dx²−y² − (dxz + dyz)/2 − dz² is −0.01, with z along the axis of Vzz. These counts move charge from anions to cations, so they compare only between sites with like neighbours, and to about 0.03 electron. A positive imbalance makes Vzz more positive, but uneven p orbitals, which aren't counted, often outweigh it.", "The gradient at Pt1 and Pt2 is what is left of large parts that cancel.", "At Ba, Rh, Ga1, Ga2 and Ga3, a coarser mesh of k-points may change the gradient by up to a quarter, or by 0.04 × 10²¹ V/m² where it is small.", "We haven't compared a gradient at Pt1 and Pt2 with measurement, so the known error doesn't cover it."]}, "run_times": {"this_property": ["r²SCAN single point with electric field gradients (10 atoms, 1,960 k-points): 2.2 min on 4 vCPUs (Intel Xeon).", "r²SCAN single point with electric field gradients on a coarser k-mesh as a check (10 atoms, 968 k-points): 1.9 min on 4 vCPUs (Intel Xeon).", "r²SCAN single point (10 atoms, 432 k-points): 52 s on 4 vCPUs (AMD EPYC).", "Together these used 20 vCPU-minutes."]}}